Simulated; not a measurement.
{"formula": "CsCaP3O9", "space_group": "Pnma", "property": "elastic stiffness", "method": {"name": "r²SCAN, from the stresses under strains of about 1% with the atoms relaxed, at 0 K", "program": "dft", "known_error": "In our tests of r²SCAN on semiconductors and insulators without moments, the bulk modulus was typically 6% from the measured one (167 crystals), and the shear modulus 4%, mostly too high (57)."}, "notes": ["The constants are the independent ones, in Voigt's notation, with x along a and y in the plane of a and b.", "The first three moduli are a polycrystal's, as Hill's means of Reuss's and Voigt's bounds, and they give the sound speeds and the Debye temperature. The hydrostatic bulk modulus is a single crystal's, in the limit of zero pressure. The minimum conductivity is Cahill's estimate of what vibrations alone would carry in the same solid fully disordered, at high temperature, and isn't the crystal's.", "An elastically stable crystal can still have unstable vibrations.", "The remaining notes are on the crystal's structure and ground state.", "The gap in r²SCAN is typically 20 to 30% too narrow, by our tests."], "structure": {"cell": {"a": 9.978, "b": 7.581, "c": 12.726}, "sites": [["Cs", "4c", 0.1075, 0.25, 0.0861], ["Ca", "4c", 0.4874, 0.25, 0.7231], ["P", "4c", 0.2133, 0.25, 0.5423], ["P", "8d", 0.2498, 0.0526, 0.3517], ["O", "4c", 0.1122, 0.25, 0.6267], ["O", "4c", 0.2886, 0.25, 0.3146], ["O", "4c", 0.3593, 0.25, 0.5675], ["O", "8d", 0.1218, 0.0443, 0.8659], ["O", "8d", 0.1463, 0.5184, 0.2795], ["O", "8d", 0.1817, 0.0861, 0.4646]], "relaxed_in": "r²SCAN", "starting_structure": "a measured one from the Crystallography Open Database"}, "values": {"bulk_modulus_GPa": 35.8, "shear_modulus_GPa": 21.0, "young_modulus_GPa": 52.7, "poisson_ratio": 0.25, "elastically_stable": true, "elastic_constants_GPa": {"C11": 33.9, "C12": 27.4, "C13": 26.1, "C22": 82.5, "C23": 27.2, "C33": 75.3, "C44": 21.8, "C55": 31.8, "C66": 25.1}, "density_g_per_cm3": 2.83, "hydrostatic_bulk_modulus_GPa": 32.3, "bulk_modulus_bounds_GPa": [32.3, 39.2], "shear_modulus_bounds_GPa": [18.8, 23.1], "universal_anisotropy_index": 1.4, "bulk_over_shear_modulus": 1.7, "young_moduli_along_x_y_z_GPa": [20.4, 59.7, 54.6], "linear_compressibilities_along_x_y_z_per_TPa": [24.3, 2.79, 3.86], "longitudinal_sound_speed_km_per_s": 4.75, "transverse_sound_speed_km_per_s": 2.72, "mean_sound_speed_km_per_s": 3.03, "debye_temperature_K": 349, "minimum_lattice_thermal_conductivity_W_per_m_K": 0.85}, "ground_state": {"method": "r²SCAN", "program": "dft", "energy_above_hull_meV_per_atom": 0, "magnetic_order": "none"}, "run_times": {"this_property": ["r²SCAN relaxation in a fixed cell for the elastic constants, 7 runs (56 atoms, 24 k-points): from 28 s to 2.4 min (both of those: 7 steps) on 16 vCPUs, summing to 10 min."]}}